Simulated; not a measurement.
{"series": "SiI2N(CH3)2*, on the clean faces of conductors", "what_changes": "the face", "about": "These values are gathered from the members' own records, and the series may have further members that aren't given here. A pair of members is compared in the methods that have both. The methods disagree on it if two put it in opposite orders, each by more than any stated margin, and it's otherwise too close to tell if one is within that margin. Signs are counted likewise. A percentage is null where the mean size is within the margin. Agreement between methods doesn't show that they're right.", "quantities": [{"quantity": "the energy of 2 CH4(g) + NH3(g) + SiH4(g) + 2 HI(g) → SiI2N(CH3)2* + 5.5 H2(g), in eV", "methods_and_checks": ["Plane-wave PAW DFT. rev-vdW-DF2 made the structures and vibrations, from starts that learned potentials proposed, and r²SCAN+rVV10, optB88-vdW and RPBE are single points on those structures. optB88-vdW is close kin to rev-vdW-DF2, so their agreement shows little, and RPBE has no dispersion, so it binds large fragments too weakly. A star marks what is adsorbed. Each fragment is alone in its cell on a clean face, where a film that grows is crowded and rough. Energies are electronic, with no zero-point energy unless they say so. Against 9 binding energies of H, O and small molecules on Ru, Rh and Ir, derived from measurements, the mean absolute error was 0.33 eV (29% of the mean size) in rev-vdW-DF2, 0.49 (43%) in r²SCAN+rVV10, 0.33 (29%) in optB88-vdW and 0.29 (25%) in RPBE. In rev-vdW-DF2, all of them were too strong. RPBE's error is mostly that of NH₃ and two alkanes, which it binds too weakly or not at all. In rev-vdW-DF2, 7 differences between them of over 0.2 eV (0.61 on average) were 25% off, and 100% had the right sign. So rev-vdW-DF2 missed our pass mark (0.2 eV and 25%, with differences under 50% off and 85% right in sign). Trends between faces are barely tested. No measured case had a halogen, a precursor or a large ligand, or was on Mo or a compound."], "members": [{"member": "C49-TiSi₂(021)", "note": "In DFT 1 of its 5 starts didn't stay whole, and the lowest of those became SiIN(CH3)2* + I*, so this minimum may be a high and short-lived one, whose energy is no guide to how strongly the face binds it.", "rev-vdW-DF2": -1.54, "r²SCAN+rVV10": -1.34, "optB88-vdW": -1.51, "RPBE": 0.92}, {"member": "C54-TiSi₂(111)", "rev-vdW-DF2": -1.55, "r²SCAN+rVV10": -1.32, "optB88-vdW": -1.63, "RPBE": 0.57}, {"member": "C54-TiSi₂(131)", "note": "In DFT 3 of its 6 starts didn't stay whole, and the lowest of those became SiIN(CH3)2* + I*, so this minimum may be a high and short-lived one, whose energy is no guide to how strongly the face binds it.", "rev-vdW-DF2": -2.69, "r²SCAN+rVV10": -2.47, "optB88-vdW": -2.79, "RPBE": -0.38}, {"member": "HfSi(210)", "note": "In DFT 2 of its 5 starts didn't stay whole, and the lowest of those became SiIN(CH3)2* + I*, so this minimum may be a high and short-lived one, whose energy is no guide to how strongly the face binds it.", "rev-vdW-DF2": -2.47, "r²SCAN+rVV10": -2.26, "optB88-vdW": -2.61, "RPBE": -0.33}, {"member": "Mo₃Si(110)", "note": "In DFT 1 of its 6 starts didn't stay whole, and the lowest of those became SiIN(CH3)2* + I*, so this minimum may be a high and short-lived one, whose energy is no guide to how strongly the face binds it.", "rev-vdW-DF2": -2.26, "r²SCAN+rVV10": -2.02, "optB88-vdW": -2.33, "RPBE": -0.18}, {"member": "Mo₅Si₃(110)", "note": "In DFT 2 of its 5 starts didn't stay whole, and the lowest of those became SiIN(CH3)2* + I*, so this minimum may be a high and short-lived one, whose energy is no guide to how strongly the face binds it.", "rev-vdW-DF2": -1.66, "r²SCAN+rVV10": -1.46, "optB88-vdW": -1.76, "RPBE": 0.73}, {"member": "NbSi₂(10-12)", "note": "In DFT 1 of its 5 starts didn't stay whole, and the lowest of those became SiIN(CH3)2* + I*, so this minimum may be a high and short-lived one, whose energy is no guide to how strongly the face binds it.", "rev-vdW-DF2": -1.79, "r²SCAN+rVV10": -1.59, "optB88-vdW": -1.82, "RPBE": 0.44}, {"member": "TaSi₂(10-12)", "rev-vdW-DF2": -1.77, "r²SCAN+rVV10": -1.66, "optB88-vdW": -1.83, "RPBE": 0.37}, {"member": "TiSi(210)", "note": "In DFT 2 of its 3 starts didn't stay whole, and the lowest of those became SiIN(CH3)2* + I*, so this minimum may be a high and short-lived one, whose energy is no guide to how strongly the face binds it.", "rev-vdW-DF2": -2.21, "r²SCAN+rVV10": -1.93, "optB88-vdW": -2.31, "RPBE": 0.03}, {"member": "Ti₅Si₃(0001)", "note": "It has no spin in r²SCAN+rVV10, which would make the slab a stronger magnet. Its energy includes rev-vdW-DF2's change with spin less the clean slab's, of -0.01 eV. It had the program's warning on its electronic state: unconfirmed state. In DFT 1 of its 2 starts didn't stay whole, and the lowest of those became SiN(CH3)2* + 2 I*, so this minimum may be a high and short-lived one, whose energy is no guide to how strongly the face binds it.", "rev-vdW-DF2": -3.62, "r²SCAN+rVV10": -3.52, "optB88-vdW": -3.64, "RPBE": -1.16}, {"member": "ZrSi₂(021)", "note": "In DFT 2 of its 6 starts didn't stay whole, and the lowest of those became SiIN(CH3)2* + I*, so this minimum may be a high and short-lived one, whose energy is no guide to how strongly the face binds it.", "rev-vdW-DF2": -1.61, "r²SCAN+rVV10": -1.38, "optB88-vdW": -1.62, "RPBE": 0.82}, {"member": "hexagonal MoSi₂(10-11)", "rev-vdW-DF2": -1.59, "r²SCAN+rVV10": -1.44, "optB88-vdW": -1.62, "RPBE": 0.77}, {"member": "tetragonal MoSi₂(110)", "note": "In DFT 2 of its 5 starts didn't stay whole, and the lowest of those became SiIN(CH3)2* + I*, so this minimum may be a high and short-lived one, whose energy is no guide to how strongly the face binds it.", "rev-vdW-DF2": -2.83, "r²SCAN+rVV10": -2.54, "optB88-vdW": -2.86, "RPBE": -0.62}, {"member": "tetragonal MoSi₂(112)", "rev-vdW-DF2": -1.94, "r²SCAN+rVV10": -1.84, "optB88-vdW": -1.98, "RPBE": 0.35}, {"member": "tetragonal WSi₂(112)", "rev-vdW-DF2": -2.0, "r²SCAN+rVV10": -1.96, "optB88-vdW": -2.03, "RPBE": 0.3}]}]}